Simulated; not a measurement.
{"formula": "Cu2CdGeTeS3", "space_group": "Cm", "property": "point defect", "of": {"defect": "F on S's site", "site": ["S", "2a", 0.8784, 0, 0.7346]}, "method": {"name": "DD-RSH-CAM supercell at one k-point, with the atoms held where r²SCAN left them after a search in PBEsol, and corrected for its size", "program": "VASP 6.6.1, with our DFT code for the band gap and the permittivities, our DFT code for the step to the valence-band top, and pydefect 0.10.1 for the correction", "known_error": "Seventeen donors' levels were 0.19 eV from measured ones on average, but the six deeper than 0.1 eV were 0.4 off and the worst 1.7. Any check of this hybrid's levels against measurement, here or in the notes, used r²SCAN's step from the supercell's highest filled level to the valence-band top. None was repeated with the hybrid's own step, which is used here. That step is calculated in our DFT code, and is taken to be the same in VASP."}, "notes": ["Those differ slightly, which adds to the error of any difference between the runs, and can by itself fail a check.", "Only the nearest neighbours are listed, so longer bonds may be left out.", "The remaining notes are on the crystal's structure and ground state.", "r²SCAN puts Cu's and Ag's filled d levels too high, so such a compound's gap is typically 0.6 to 1.1 eV too narrow, and can close."], "caution": "Some of these results are doubtful; see the notes after them.", "structure": {"cell": {"a": 8.033, "b": 7.992, "c": 6.672, "beta": 125.58}, "sites": [["Cu", "4b", 0, 0.2234, 0], ["Cd", "2a", 0.4881, 0, 0.4547], ["Ge", "2a", 0.9656, 0, 0.4669], ["Te", "2a", 0.3575, 0, 0.7596], ["S", "2a", 0.8784, 0, 0.7346], ["S", "4b", 0.3474, 0.2754, 0.2073]], "relaxed_in": "r²SCAN", "starting_structure": "a calculated one from the Open Quantum Materials Database"}, "values": {"host_band_gap_eV": 1.52, "stable_charges": [1, -1], "transition_levels": [{"charges": "+1/-1", "above_valence_band_eV": 0.94, "below_conduction_band_eV": 0.57}]}, "ground_state": {"method": "r²SCAN", "program": "our DFT code", "energy_above_hull_meV_per_atom": 41, "magnetic_order": "none"}, "notes_on_the_results": {"notes": ["Charges from +1 to −1 were calculated, in a supercell of 48 atoms whose images lie 10.4 Å apart. There, at one mean-value k-point, away from Γ, VASP relaxed twelve defect structures with PBEsol, and then, with r²SCAN, the best at each charge that the defect held. A relaxation stops, often at its first step in the second functional, once it is predicted to gain under 4 meV more in the first or 8 meV in the second, and that gain is counted. One that runs out of steps may have up to 50 meV left. The size correction (after Kumagai and Oba) uses a static permittivity of 11.2 to 11.7 by axis, from our DFT code's perturbation theory with r²SCAN. That functional gives this crystal a direct gap of only 0.50 eV, so the permittivity is a rough one, from a coarse k-mesh that avoids the points of high symmetry. Of two sites it is on the one that is lowest at a charge of +1, by 0.06 eV in PBEsol. Its other charges were started only there, and on another site its levels may differ.", "VASP then ran DD-RSH-CAM on three of the defect's structures and on the perfect cell, with the atoms held. Those are the states that were stable in r²SCAN or might become so, and the hybrid hasn't tested any other charge. The valence-band top is the perfect cell's highest level, moved by DD-RSH-CAM's own step from its k-point to the true top, and the gap of 1.5 eV is DD-RSH-CAM's by our DFT code. These values leave out spin–orbit coupling, which hardly changes the ground state's gap. The step from the perfect cell's highest filled level to the valence-band top is 0.23 eV, by two DD-RSH-CAM runs in our DFT code on r²SCAN's structures: the perfect supercell at its one k-point, and the crystal's own cell on a k-mesh. Having only one k-point shifts that level, usually downwards through the exact exchange, and counting the step from it cancels that error. DD-RSH-CAM's share of exact exchange falls from 100% at short range to 10% at long range, which is the inverse of the crystal's electronic permittivity, and is half way between at 0.4 Å. In our tests DD-RSH-CAM gives Cu₂O its measured gap, but makes those of CuCl, CuBr and CuI 0.5 to 0.8 eV too wide.", "As the Fermi level rises through the gap, the defect's charge goes from +1 to −1. (+1/−1) lies 0.94 eV above the valence-band top and 0.57 eV below the conduction-band bottom. It takes more than one electron at once (negative U), and there the charge 0 lies 0.56 eV higher by a hydrogen-like estimate.", "Counting from the valence-band top, the study from r²SCAN's energies, in HSE06's gap of 1.2 eV, has (+1/−1) at 0.64 eV. That puts (+1/−1) 0.57 eV below HSE06's conduction-band bottom.", "At a charge of +1, it has 1 Ge at 1.83 Å and 1 Cd at 2.37 Å, where S had 1 Ge at 2.27 Å, 2 Cu at 2.29 Å and 1 Cd at 2.55 Å (of which 2 Cu are now 3.64 to 3.67 Å away), and lies 1.0 Å off the site. At a charge of −1, it has 2 Cu at 2.10 Å and 1 Cd at 2.41 Å, where S had 1 Ge at 2.27 Å, 2 Cu at 2.29 Å and 1 Cd at 2.55 Å (of which 1 Ge is now 2.94 Å away), and lies 0.9 Å off the site."]}, "run_times": {"this_property": ["Our DFT code, r²SCAN DFPT permittivity and Born charges with their ground state (8 atoms, 245 k-points, further k-points of its own for the field's response): 1.9 min on 16 vCPUs (AMD EPYC).", "Our DFT code, RPA@r²SCAN dielectric matrix at one q-point with its ground state (8 atoms, 4 k-points, 727 empty bands, 150 eV screening cutoff): 11 s on 16 vCPUs (AMD EPYC).", "Our DFT code, DD-RSH-CAM single point (8 atoms, 80 k-points): 47 s on 16 vCPUs (AMD EPYC).", "Our DFT code, DD-RSH-CAM's screened stand-in single point with band energies (8 atoms, 80 k-points, bands at 1 k-point): 50 s on 16 vCPUs (AMD EPYC).", "Our DFT code, r²SCAN single point (8 atoms, 60 k-points): 6 s on 4 vCPUs (AMD EPYC).", "Our DFT code, HSE06 single point with band energies (8 atoms, 80 k-points, bands at 1 k-point): 44 s on 16 vCPUs (AMD EPYC).", "Our DFT code, r²SCAN single point with band energies (8 atoms, 5×5×5 k-mesh, bands at 4 k-points): 11 s on 4 vCPUs (AMD EPYC).", "Our DFT code, r²SCAN DFPT permittivity and Born charges with their ground state (8 atoms, 48 k-points): 69 s on 16 vCPUs (AMD EPYC).", "Our DFT code, r²SCAN DFPT Γ-point phonons with their ground state (8 atoms, 48 k-points): 9.9 min on 16 vCPUs (AMD EPYC).", "pydefect, finite-size charge corrections, 18 runs: 2 to 4 s each on 4 vCPUs, summing to 45 s.", "Our DFT code, DD-RSH-CAM single point of the perfect supercell for the step to the valence-band top (48 atoms, 1 k-point): 38 s on 16 vCPUs (Intel Xeon).", "Our DFT code, DD-RSH-CAM single point with band edges for the step to the valence-band top (8 atoms, 125 k-points): 57 s on 16 vCPUs (Intel Xeon).", "Its runs, timed or not, include those on the perfect crystal, and the semilocal search for the defect's structures."]}}